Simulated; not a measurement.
{"formula": "Ta10TeSe3", "space_group": "P4mm", "property": "orbital make-up of the electronic states", "method": {"name": "r²SCAN+rVV10, with Löwdin's projections of the states", "program": "our DFT code", "known_error": "In our tests on 61 crystals, our DFT code and VASP agreed within 0.05 eV on a centre and 1 point on a share nine times in ten, but another choice of orbitals often changes a share by 10 to 60% of itself, and typically moves a centre by 0.1 eV, or by 0.3 for an early metal's d and 0.7 for a metal's p."}, "notes": ["Our DFT code projects the states on free atoms' orbitals, made orthogonal by Löwdin's method, and our own script averages over energy, so counts and shares are approximate.", "A shell's centre is the mean energy of the middle 80% of its filled states, over all its element's atoms, and its marks are the means around their 10% and 90% points. Its count includes its share of the bonds, so a formally empty shell has one too.", "Energies are from the Fermi level, and states are counted down to −17 eV. A shell may have gaps between its marks, so its centre is a mean and needn't be a level. Weight in a distant band can pull a mark far out, and the centre too.", "Densities of states are of both spins, and are converged to about 5%, except beside narrow peaks and in dips. Those at the Fermi level are averaged over about 0.1 eV, so beside a steep edge they take in its tail.", "The rest of the states lies in shells that aren't named, such as most elements' outer s, or in no orbital, as between the atoms. Most metals' empty p shells aren't projected on, so their neighbours' counts and shares take in part of that weight.", "These states are calculated without spin–orbit coupling, which would split Se 4p, Ta 5d and Te 5p."], "values": {"filled_shells": {"Ta 5d": {"electrons_per_atom": 4.0, "centre_eV": -2.31, "lower_mark_eV": -5.2, "upper_mark_eV": -0.6}, "Te 5s": {"electrons_per_atom": 1.8, "centre_eV": -12.28, "lower_mark_eV": -13.8, "upper_mark_eV": -6.1}, "Te 5p": {"electrons_per_atom": 4.1, "centre_eV": -4.25, "lower_mark_eV": -6.8, "upper_mark_eV": -1.6}, "Se 4p": {"electrons_per_atom": 4.4, "centre_eV": -4.99, "lower_mark_eV": -7.1, "upper_mark_eV": -2.4}}, "states_at_the_fermi_level_per_eV_per_atom": 0.61, "mean_states_per_eV_per_atom_in_ranges_from_the_fermi_level": {"−1.5 to 0 eV": 0.79, "−0.3 to 0 eV": 0.53, "0 to 0.3 eV": 0.61, "0 to 1.5 eV": 0.6}, "shares_at_the_fermi_level_percent": {"Ta 5d": 85, "Se 4p": 5, "Te 5p": 2, "the rest": 7}, "states_at_the_fermi_level_per_eV_per_atom_of_its_element": {"Ta 5d": 0.72, "Te 5s": 0.015, "Te 5p": 0.21, "Se 4p": 0.15}}, "structure": {"cell": {"a": 3.372, "c": 23.796}, "sites": [["Ta", "1a", 0, 0, 0], ["Ta", "1a", 0, 0, 0.134], ["Ta", "1a", 0, 0, 0.4212], ["Ta", "1a", 0, 0, 0.556], ["Ta", "1a", 0, 0, 0.6906], ["Ta", "1b", 0.5, 0.5, 0.0676], ["Ta", "1b", 0.5, 0.5, 0.2021], ["Ta", "1b", 0.5, 0.5, 0.4892], ["Ta", "1b", 0.5, 0.5, 0.6227], ["Ta", "1b", 0.5, 0.5, 0.9352], ["Te", "1a", 0, 0, 0.8694], ["Se", "1a", 0, 0, 0.2533], ["Se", "1b", 0.5, 0.5, 0.3699], ["Se", "1b", 0.5, 0.5, 0.7422]], "relaxed_in": "r²SCAN+rVV10", "starting_structure": "a calculated one, made by putting other elements into a structure from the Materials Project or the Crystallography Open Database and relaxing it with the learned potential PET-OMat"}, "ground_state": {"method": "r²SCAN+rVV10", "program": "our DFT code", "energy_above_hull_meV_per_atom": 10, "magnetic_order": "none"}, "notes_on_the_results": {"notes": ["Within 1.5 eV of the Fermi level the density of states, per eV and atom and averaged over about 0.1 eV, is highest (1.06) at −1.30 eV. It stays above half of that from −2.98 to −0.23 eV, which reaches beyond those 1.5 eV. Within 1.5 eV of the Fermi level it is lowest (0.38) at +0.70 eV."]}, "run_times": {"this_property": ["Our DFT code, r²SCAN+rVV10 single point with density of states (14 atoms, 363 k-points, 1,083-point k-mesh for the density of states): 56 s on 16 vCPUs (AMD EPYC)."]}}